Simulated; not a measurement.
{"formula": "Mg4Rh7As6", "space_group": "Im-3m", "property": "relaxed structure and formation energy", "method": {"name": "r²SCAN", "program": "dft", "known_error": "On compounds other than oxides and halides in our tests, it missed measured formation enthalpies by 0.06 eV per atom and volumes by 1.6% on average. Its competing phases and elements may have used any of our builds. Put on one zero, their energies agreed within 0.13 meV per atom in nine of ten, but about one magnetic run in fifty ended in another state."}, "notes": ["A learned potential took the relaxation's first steps, and DFT finished it. No distortion of lower symmetry was looked for, except any that an order of spins or orbitals brings, so the crystal may be unstable against one.", "The hull is built from a list of measured and predicted phases of these elements, in the same method. Most of those were relaxed by a learned potential and then loosely by DFT, which in a few left the potential's cell as it was.", "In our tests the cohesive energies of 22 transition metals missed by 0.4 eV per atom on average, and a compound carries its elements' errors in proportion.", "The states at the Fermi level are averaged over about 0.1 eV.", "A label such as Rh1 counts that element's sites, in the structure's order.", "The formation energy is relative to hcp Mg, fcc Rh and black As (not its usual form).", "Our list of phases has no other structure of this formula, so none was compared."], "values": {"formation_energy_eV_per_atom": -0.699, "energy_above_hull_meV_per_atom": 0, "cohesive_energy_eV_per_atom": 4.36, "band_gap_eV": 0.0, "states_at_fermi_level_per_eV_per_atom": 0.33, "unenhanced_sommerfeld_coefficient_mJ_per_K2_per_mol_of_atoms": 0.79, "density_g_per_cm3": 7.96, "volume_Å3_per_atom": 15.54, "magnetic_order": "none", "dimensions_of_bonding": 3, "is_polar": false, "nearest_neighbours_Å": {"Rh–As": 2.52, "Mg–Rh": 2.86}, "neighbours": {"Mg": "6 Rh at 2.86 Å and 6 As at 2.91 Å [MgAs₆ octahedron, angles 77 to 103°]", "Rh1": "6 As at 2.55 Å [RhAs₆ octahedron]", "Rh2": "4 As at 2.52 Å, 4 Rh at 2.86 Å and 4 Mg at 2.86 Å", "As": "5 Rh (4 at 2.52 and 1 at 2.55 Å) and 4 Mg at 2.91 Å"}, "lowest_mixture_of_other_formulas": [{"formula": "Rh2As", "space_group": "Fm-3m", "share_of_atoms": 0.598, "formation_energy_eV_per_atom": -0.525, "structure_is_from": "the Materials Project"}, {"formula": "Mg3As2", "space_group": "Ia-3", "share_of_atoms": 0.376, "formation_energy_eV_per_atom": -0.794, "structure_is_from": "the Materials Project"}, {"formula": "Mg3Rh4As", "space_group": "I4/mmm", "share_of_atoms": 0.026, "formation_energy_eV_per_atom": -0.589, "structure_is_from": "Alexandria"}], "energy_above_that_mixture_meV_per_atom": -72}, "measured": ["Measured at an unlisted temperature: a = 8.066 Å (Wurth et al., Zeitschrift für anorganische und allgemeine Chemie 627, 1213, 2001; COD 1526972). The relaxed volume is 0.7% larger. In the measured cell, the relaxed fractional coordinates put every atom within 0.01 Å of its measured place.", "Measured: volume 15.43 Å³/atom (diffraction)."], "structure": {"cell": {"a": 8.085}, "sites": [["Mg", "8c", 0.25, 0.25, 0.25], ["Rh", "2a", 0, 0, 0], ["Rh", "12d", 0.25, 0, 0.5], ["As", "12e", 0.3148, 0, 0]], "relaxed_in": "r²SCAN", "before_relaxation": {"source": "a measured one from the Crystallography Open Database", "space_group": "Im-3m", "cell": {"a": 8.066}, "sites": [["Mg", "8c", 0.25, 0.25, 0.25], ["Rh", "2a", 0, 0, 0], ["Rh", "12d", 0.25, 0, 0.5], ["As", "12e", 0.3139, 0, 0]]}}, "notes_on_the_results": {"notes": ["Through its 6 As, Mg shares faces with 2 Rh, edges with 6 Mg and 6 Rh, and corners with 6 Mg (Mg–As–Mg 159°) and 12 Rh. Through its 6 As, Rh1 shares faces with 8 Mg, and corners with 24 Rh (Rh–As–Rh 127°). Through its 4 As, Rh2 shares edges with 4 Mg and 6 Rh, and corners with 8 Mg and 4 Rh (Rh–As–Rh 127°).", "The relaxed crystal is itself among the listed phases, one from the Materials Project, and the Materials Project or the COD lists a sample in its space group.", "No lower state came from starting with parallel spins."]}, "run_times": {"relaxation_and_ground_state": ["r²SCAN single point, 5 runs (17 atoms): from 9 s (5×5×5 k-mesh, light settings) to 15 s (32 k-points, spin-polarised) on 4 vCPUs (AMD EPYC), summing to 59 s.", "r²SCAN relaxation (17 atoms, 6×6×6 k-mesh, 4 steps): 8 s on 16 vCPUs (AMD EPYC).", "r²SCAN single point with band energies (17 atoms, 6×6×6 k-mesh, bands at 50 k-points): 11 s on 16 vCPUs (AMD EPYC).", "Together these used 9.0 vCPU-minutes."]}}